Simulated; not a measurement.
{"formula": "Sr6Ca2Co3Fe5O24", "space_group": "P2", "property": "Bader charges", "method": {"name": "r²SCAN+U (U = 2.3 eV on Co and 2.5 eV on Fe), with Bader's analysis of the density", "program": "our DFT code", "known_error": "In our tests on over 100 crystals, our DFT code's and VASP's mean charges of an element differed by 0.01 e in the median, and by about 0.3 e at most, in perchlorates, where our DFT code's match a calculation with all the electrons."}, "notes": ["Sites are numbered by element in the order of the structure's list, and are given only where an element's atoms differ by 0.05 e or more.", "A Bader charge is not an oxidation state: in a salt it's usually smaller, and in an alloy it also counts how the atoms share the space.", "Our own script averages the atoms' charges, and gives any maximum of the density on a bond between two like atoms of a non-metal or metalloid to those atoms.", "Electrons between the atoms, as in an electride, count as an atom's unless the density has a maximum there.", "The remaining notes are on the crystal's structure and ground state.", "r²SCAN+U can choose the wrong magnetic order, or give one to a crystal that really has none."], "caution": "The crystal's structure or ground state is in some doubt; see the notes after the results.", "structure": {"cell": {"a": 7.647, "b": 7.66, "c": 7.687, "beta": 89.9}, "sites": [["Sr", "2e", 0.249, 0, 0.2513], ["Sr", "2e", 0.2477, 0.0006, 0.7488], ["Sr", "2e", 0.2479, 0.4995, 0.7493], ["Ca", "2e", 0.2476, 0.4995, 0.2551], ["Co", "1a", 0, 0.252, 0], ["Co", "1a", 0, 0.7477, 0], ["Co", "1c", 0.5, 0.7488, 0], ["Fe", "1b", 0, 0.2513, 0.5], ["Fe", "1b", 0, 0.7479, 0.5], ["Fe", "1c", 0.5, 0.2533, 0], ["Fe", "1d", 0.5, 0.2512, 0.5], ["Fe", "1d", 0.5, 0.7479, 0.5], ["O", "1a", 0, 0.0184, 0], ["O", "1a", 0, 0.4837, 0], ["O", "1b", 0, -0.0008, 0.5], ["O", "1b", 0, 0.4996, 0.5], ["O", "1c", 0.5, 0.5157, 0], ["O", "1c", 0.5, 0.9837, 0], ["O", "1d", 0.5, 0.0018, 0.5], ["O", "1d", 0.5, 0.4974, 0.5], ["O", "2e", -0.02, 0.2506, 0.2591], ["O", "2e", 0.0269, 0.7413, 0.2561], ["O", "2e", 0.2316, 0.75, -0.0196], ["O", "2e", 0.2599, 0.2577, 0.0261], ["O", "2e", 0.2503, 0.7494, 0.5237], ["O", "2e", 0.2509, 0.2565, 0.4751], ["O", "2e", 0.4731, 0.7426, 0.2564], ["O", "2e", 0.5225, 0.2498, 0.2483]], "relaxed_in": "r²SCAN+U (U = 2.3 eV on Co and 2.5 eV on Fe)", "starting_structure": "a calculated one from the Materials Project"}, "values": {"mean_charges_e": {"Sr": 1.63, "Ca": 1.64, "Co": 1.75, "Fe": 1.96, "O": -1.17}, "charges_of_unlike_sites_e": {"O1": -1.14, "O2": -1.11, "O3": -1.2, "O4": -1.18, "O5": -1.13, "O6": -1.16, "O7": -1.21, "O8": -1.18, "O9": -1.18, "O10": -1.18, "O11": -1.12, "O12": -1.18, "O13": -1.19, "O14": -1.19, "O15": -1.18, "O16": -1.2}, "mean_basin_volumes_Å3": {"Sr": 14.9, "Ca": 11.8, "Co": 7.0, "Fe": 6.6, "O": 11.8}}, "ground_state": {"method": "r²SCAN+U", "program": "our DFT code", "energy_above_hull_meV_per_atom": 43, "magnetic_order": "ferromagnetic"}, "notes_on_the_results": {"notes": ["The remaining notes are on the crystal's structure and ground state.", "The crystal comes out as a metal with its U, which suits insulators: a U favours moments, and an order of charges or orbitals that would open a gap can be missed."]}, "run_times": {"this_property": ["Our DFT code, r²SCAN+U single point with Bader charges (40 atoms, 200 k-points, spin-polarised): 5.8 min on 16 vCPUs (AMD EPYC)."]}}